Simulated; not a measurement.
{"formula": "Ti3TaAl2C2", "space_group": "P3m1", "property": "orbital make-up of the electronic states", "method": {"name": "r²SCAN, with Löwdin's projections of the states", "program": "our DFT code", "known_error": "In our tests on 61 crystals, our DFT code and VASP agreed within 0.05 eV on a centre and 1 point on a share nine times in ten, but another choice of orbitals often changes a share by 10 to 60% of itself, and typically moves a centre by 0.1 eV, or by 0.3 for an early metal's d and 0.7 for a metal's p."}, "notes": ["Our DFT code projects the states on free atoms' orbitals, made orthogonal by Löwdin's method, and our own script averages over energy, so counts and shares are approximate.", "A shell's centre is the mean energy of the middle 80% of its filled states, over all its element's atoms, and its marks are the means around their 10% and 90% points. Its count includes its share of the bonds, so a formally empty shell has one too.", "Energies are from the Fermi level, and states are counted down to −17 eV. A shell may have gaps between its marks, so its centre is a mean and needn't be a level. Weight in a distant band can pull a mark far out, and the centre too.", "Densities of states are of both spins, and are converged to about 5%, except beside narrow peaks and in dips. Those at the Fermi level are averaged over about 0.1 eV, so beside a steep edge they take in its tail.", "The rest of the states lies in shells that aren't named, such as most elements' outer s, or in no orbital, as between the atoms. Most metals' empty p shells aren't projected on, so their neighbours' counts and shares take in part of that weight.", "These states are calculated without spin–orbit coupling, which would split Ta 5d."], "structure": {"cell": {"a": 3.052, "c": 13.804}, "sites": [["Ti", "1a", 0, 0, 0], ["Ti", "1a", 0, 0, 0.33], ["Ti", "1b", "1/3", "2/3", 0.4972], ["Ta", "1b", "1/3", "2/3", 0.8245], ["Al", "1a", 0, 0, 0.6605], ["Al", "1b", "1/3", "2/3", 0.1651], ["C", "1c", "2/3", "1/3", 0.4131], ["C", "1c", "2/3", "1/3", 0.9174]], "relaxed_in": "r²SCAN", "starting_structure": "a calculated one, made by putting other elements into a structure from the Materials Project or the Crystallography Open Database and relaxing it with the learned potential PET-OMat"}, "values": {"filled_shells": {"Ti 3d": {"electrons_per_atom": 2.8, "centre_eV": -2.24, "lower_mark_eV": -6.2, "upper_mark_eV": -0.4}, "Ta 5d": {"electrons_per_atom": 3.9, "centre_eV": -3.03, "lower_mark_eV": null, "upper_mark_eV": -0.6}, "Al 3p": {"electrons_per_atom": 2.3, "centre_eV": -2.68, "lower_mark_eV": -6.5, "upper_mark_eV": -0.9}, "C 2p": {"electrons_per_atom": 3.3, "centre_eV": -3.72, "lower_mark_eV": -5.4, "upper_mark_eV": -2.3}}, "states_at_the_fermi_level_per_eV_per_atom": 0.34, "mean_states_per_eV_per_atom_in_ranges_from_the_fermi_level": {"−1.5 to 0 eV": 0.55, "−0.3 to 0 eV": 0.42, "0 to 0.3 eV": 0.25, "0 to 1.5 eV": 0.4}, "shares_at_the_fermi_level_percent": {"Ti 3d": 63, "Ta 5d": 19, "Al 3p": 9, "C 2p": 2, "the rest": 6}, "states_at_the_fermi_level_per_eV_per_atom_of_its_element": {"Ti 3d": 0.57, "Ta 5d": 0.51, "Al 3p": 0.13, "C 2p": 0.028}}, "ground_state": {"method": "r²SCAN", "program": "our DFT code", "energy_above_hull_meV_per_atom": 2, "magnetic_order": "none"}, "notes_on_the_results": {"notes": ["Part of Ta 5d lies far down, among the s bands, which pull its lower mark down to −7.7 eV, so that isn't given as a value.", "Within 1.5 eV of the Fermi level the density of states, per eV and atom and averaged over about 0.1 eV, is highest (0.97) at −1.15 eV. It stays above half of that from −1.33 to −0.68 eV. Within 1.5 eV of the Fermi level it is lowest (0.24) at +0.20 eV."]}, "run_times": {"this_property": ["Our DFT code, r²SCAN single point with density of states (8 atoms, 507 k-points, 3,125-point k-mesh for the density of states): 21 s on 16 vCPUs (AMD EPYC)."]}}